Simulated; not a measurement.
{"formula": "USi2", "space_group": "I4_1/amd", "property": "relaxed structure and ground state", "method": {"name": "PBE+D3", "program": "dft", "in_general": "The crystal is relaxed with density functional theory in a plane-wave PAW code, using PBE+D3, with spin. That is PBE, a GGA functional, with the D3(BJ) correction for dispersion forces. DFT starts from a learned potential's guess (PET-MAD or PET-OMat) where that lies near the starting structure, and from the starting structure too where the guess goes far. A few collinear magnetic orders are tried wherever a moment survives, and the relaxation keeps the starting symmetry unless such an order lowers it. All this is at 0 K, for perfectly ordered crystals, without zero-point energy, spin–orbit coupling or a Hubbard U.", "caveats": ["The moments on uranium are the spins alone, without the orbital moment, which opposes the spin and is usually as large or larger. The real moments on uranium, and their order, may be quite different, and in many such metals they vanish.", "Spin–orbit coupling, which is left out, splits the 5f bands of uranium, and DFT can miss strong correlation in them, so the real states at the Fermi level may be quite different.", "Real samples usually lack some of their Si. This is the ideal structure, with none missing."]}, "notes": ["The moments on uranium are the spins alone, without the orbital moment, which opposes the spin and is usually as large or larger. The real moments on uranium, and their order, may be quite different, and in many such metals they vanish.", "Uranium has no stable isotope, so this crystal is radioactive."], "caution": "Some of these results are doubtful; see the notes after them.", "structure": {"origin_choice": 2, "cell": {"a": 3.857, "c": 14.022}, "sites": [["U", "4a", 0, 0.75, 0.125], ["Si", "8e", 0, 0.25, 0.2931]], "relaxed_in": "PBE+D3", "starting_structure": "a calculated one from the Materials Project", "before_relaxation": {"space_group": "I4_1/amd", "origin_choice": 2, "cell": {"a": 3.86, "c": 14.062}, "sites": [["U", "4a", 0, 0.75, 0.125], ["Si", "8e", 0, 0.25, 0.2934]]}}, "values": {"volume_Å3_per_atom": 17.39, "density_g_per_cm3": 9.37, "formation_energy_eV_per_atom": -0.367, "band_gap_eV": 0.0, "magnetic_order": "antiferromagnetic", "net_spin_moment_μB_per_formula_unit": 0.0, "largest_atomic_spin_moment_μB": 1.51}, "notes_on_the_results": {"notes": ["Relaxed USi₂: space group I4_1/amd, 6 atoms in the primitive cell, 17.39 Å³ per atom, 9.37 g/cm³", "Neighbours: U has 12 Si (8 at 2.96 and 4 at 3.05 Å). Si has 3 Si (2 at 2.28 and 1 at 2.30 Å) and 6 U (4 at 2.96 and 2 at 3.05 Å). The shortest U–U distance is 3.86 Å.", "Formation energy: −0.367 eV per atom, from α-U (space group Cmcm) and Si (space group Fd-3m).", "Magnetism: antiferromagnetic, with no net moment. Spins are parallel out to 3.86 Å, and opposed in all of the U–U pairs at 4.00 Å and in none at 5.45 Å. The spins form alternating (001) layers, 3.5 Å apart. The moments within atomic spheres, whose radii are about 0.4 of each atom's shortest bond and so grow with it, are U ±1.51 μB. A first search missed these moments, which only some starts reach. DFT often gives such a metal moments that the real one lacks, so these may not be real.", "This is the lowest state found from nine collinear starts. On the structure relaxed from parallel spins, rougher runs with fewer k-points give the states these energies in meV per U, by the share of U–U pairs that are opposed: this order (none at 3.84 Å and all at 3.98 Å), −55; all at 3.84 Å and half at 3.98 Å, −40; half at 3.84 Å and 3/4 at 3.98 Å, −30; none at 3.84 Å and half at 3.98 Å (1.1 μB on U), −13.1; no moments, 0. With each relaxed and with the full k-points, this state lies 59 meV per U below the state without moments. The list leaves out further states, from −8.2 up.", "The fillings of the 5f orbitals in these states weren't compared, so some of the difference between them may not be a coupling of the spins. A test from parallel spins can end in the filling that they have here, and so can't rule that out.", "Band gap (PBE+D3): none, so it is a metal. The density of states at the Fermi level, averaged over about 0.1 eV, is 1.14 per eV per atom. Spin–orbit coupling, which is left out, splits the 5f bands of uranium, and DFT can miss strong correlation in them, so the real states at the Fermi level may be quite different."]}, "run_times": {"this_calculation": ["PBE+D3 single point, 14 runs: from 2 s (6 atoms, 400 k-points, light settings) to 28 s (6 atoms, 972 k-points, spin-polarised) on 4 vCPUs (AMD EPYC), summing to 2.2 min.", "PBE+D3 single point, 2 runs (12 atoms, 288 k-points, spin-polarised, light settings): 8 to 9 s each on 16 vCPUs (AMD EPYC).", "PBE+D3 relaxation, 7 runs (6 atoms, 400 k-points, spin-polarised, 6 steps): 32 to 47 s each on 4 vCPUs (AMD EPYC), summing to 4.3 min.", "PBE+D3 single point with band energies (6 atoms, 972 k-points, bands at 184 k-points, spin-polarised): 55 s on 4 vCPUs (AMD EPYC).", "s-dftd3, D3 dispersion energies at several volumes (6 atoms): 2 s on 4 vCPUs (AMD EPYC).", "Together these used 34 vCPU-minutes."]}}